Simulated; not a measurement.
{"formula": "KBr", "space_group": "Fm-3m", "property": "large polarons", "method": {"name": "r²SCAN+rVV10, by Fröhlich's model and Feynman's solution of it, from the band masses, the Born charges and the vibrations at Γ, with the response to a field in r²SCAN", "program": "dft", "known_error": "In our tests on six simple semiconductors and halides, the electrons' coupling lay within 20% of the value that follows from measurements in five (listed by Devreese, arXiv:cond-mat/0004497) and was half of it in CuCl (whose measured phonon we took from memory), and holes, edges of d or f bands and compounds of Pb, Bi or Po weren't tested."}, "notes": ["Spin–orbit coupling is left out. Where an edge is made of the levels of Br, other than s levels, it can change that carrier's mass severalfold, and the other values change with the mass.", "Masses are in electron masses, at the polar phonons' energy from each band edge, and α is the Fröhlich coupling. The model leaves out short-range forces, which can trap a carrier whatever its α.", "The remaining notes are on the crystal's structure and ground state.", "The gap of a halide in r²SCAN+rVV10 is typically 25 to 35% too narrow, by our tests."], "caution": "Some of these results are doubtful; see the notes after them.", "structure": {"cell": {"a": 6.54}, "sites": [["K", "4a", 0, 0, 0], ["Br", "4b", 0.5, 0.5, 0.5]], "relaxed_in": "r²SCAN+rVV10", "starting_structure": "a measured one from the Crystallography Open Database"}, "values": {"electron_frohlich_coupling": 2.88, "electron_polaron_binding_meV": 63, "electron_polaron_mass_m_e": 0.68, "hole_frohlich_coupling": 6.77, "hole_polaron_binding_meV": null, "hole_polaron_mass_m_e": null, "mean_longitudinal_polar_phonon_meV": 21}, "ground_state": {"method": "r²SCAN+rVV10", "program": "dft", "energy_above_hull_meV_per_atom": 0, "magnetic_order": "none"}, "notes_on_the_results": {"notes": ["ε∞ is 2.48 and ε₀ is 4.56, and 1/ε∞ − 1/ε₀, as a mean over directions, is 0.184. The longitudinal polar modes that screen most lie at about 21 meV.", "Electrons, at Γ: the conductivity mass is 0.38, and α uses ⟨√m⟩² = 0.38. Summed over the polar modes, α is 2.88, and with a mean phonon of 21 meV the length √(ħ/2mω) is 21.9 Å. The polaron is bound by 62.9 meV, and its mass is 0.68.", "Holes, at Γ: the conductivity mass is 2.6, and α uses ⟨√m⟩² = 2.1, over 3 bands. Summed over the polar modes, α is 6.77, and with a mean phonon of 21 meV the length √(ħ/2mω) is 9.3 Å. The polaron is bound by 163 meV, and its mass is 33. The bands' mixing, which is left out, would make the polaron heavier. By direction and band, the masses run from about 0.59 to 3.7 or more, so one mass stands for them only roughly. The polaron's binding and mass count as no value, since so strongly coupled a carrier may well trap itself and hop, which a large polaron's model doesn't describe.", "The remaining notes are on the crystal's structure and ground state.", "Learned potentials relaxed some other structures of this formula and put them higher, and DFT didn't calculate them, so one may still be lower."]}, "run_times": {"this_property": ["r²SCAN+rVV10 finite-difference Γ-point phonons with their ground state (2 atoms, 5×5×5 k-mesh): 8 s on 4 vCPUs (AMD EPYC).", "r²SCAN DFPT permittivity and Born charges with their ground state (2 atoms, 5×5×5 k-mesh, further k-points of its own for the field's response): 7 s on 4 vCPUs (AMD EPYC).", "r²SCAN+rVV10 single point with band energies (2 atoms, 5×5×5 k-mesh, bands at 49 k-points): 6 s on 4 vCPUs (AMD EPYC).", "Together these used 84 vCPU-seconds."]}}